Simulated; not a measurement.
{"formula": "TiMnRh2", "space_group": "P4/mmm", "property": "magnetic ground state among collinear orders", "method": {"name": "r²SCAN", "program": "dft", "known_error": "On metals of V to Ni other than oxides and halides in our tests, it told rightly whether a magnet has a net moment or is an antiferromagnet in 82 of 96, made strong magnets' net moments 14% too large on average, and gave moments to 13 of 22 that have no magnetic order. Its competing phases and elements may have used any of our builds. Put on one zero, their energies agreed within 0.13 meV per atom in nine of ten, but about one magnetic run in fifty ended in another state."}, "notes": ["The moments are spins alone, and a site's is that within a sphere whose radius is about 0.4 of its atom's shortest bond.", "Moments that are too large can reverse the polarisation's sign, as they do in iron.", "In our tests r²SCAN made most magnetic metals' net moments too large, a few by over half. A weak moment can be several times too large, and even a large one may not be real."], "caution": "Some of these results are doubtful; see the notes after them.", "values": {"magnetic_order": "ferromagnetic", "kind_of_order_is_decided_in_this_method": true, "net_moment_μB_per_formula_unit": 4.86, "magnetisation_T": 0.99, "site_moments_μB": {"Ti": -0.12, "Mn": 3.97, "Rh": 0.51}, "spin_polarisation_at_fermi_level_percent": -26, "list_of_orders": [{"order": "parallel spins", "energy_meV_per_magnetic_atom": 0}, {"order": "spins opposed in none of the Mn–Mn pairs at 3.17 Å and 1/4 at 4.25 Å", "energy_meV_per_magnetic_atom": 32}, {"order": "spins opposed in none of the Mn–Mn pairs at 3.17 Å and half at 4.25 Å", "energy_meV_per_magnetic_atom": 54}, {"order": "spins opposed in none of the Mn–Mn pairs at 3.17 Å and all at 4.25 Å", "energy_meV_per_magnetic_atom": 75}, {"order": "spins opposed in all of the Mn–Mn pairs at 3.17 Å and half at 4.25 Å", "energy_meV_per_magnetic_atom": 110}]}, "structure": {"cell": {"a": 4.251, "c": 3.172}, "sites": [["Ti", "1a", 0, 0, 0], ["Mn", "1c", 0.5, 0.5, 0], ["Rh", "2e", 0, 0.5, 0.5]], "relaxed_in": "r²SCAN", "starting_structure": "a calculated one from the Open Quantum Materials Database"}, "ground_state": {"method": "r²SCAN", "program": "dft", "energy_above_hull_meV_per_atom": 20}, "notes_on_the_results": {"notes": ["By their coarse meshes of k-points, the list's energies can be several meV off.", "The polarisation is averaged over about 0.1 eV, and is negative since it favours the minority spin.", "The crystal lies 20 meV per atom above another structure of this formula, one from the Materials Project in space group Fm-3m.", "This is the lowest state found from 11 collinear starts. The list's distances and energies, per Mn, are from rougher runs with fewer k-points, on the structure relaxed from parallel spins. With the two compared states relaxed and with the full k-points, the best other state of short period (spins opposed in none of the pairs at 3.17 Å and half at 4.25 Å) lies 41 meV per Mn higher. An order that turns over less often, as with two layers up and two down, or unevenly, as with one spin in four, lies closer to parallel spins, at +32 meV per Mn in the rougher runs, but isn't counted as the best other state. The list leaves out further states, from +82 up."]}}